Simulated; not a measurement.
{"formula": "Ba3Fe2ScO9", "space_group": "P-3m1", "property": "magnetic ground state among collinear orders", "method": {"name": "r²SCAN+U (U = 2.5 eV on Fe)", "program": "dft", "known_error": "On oxides and halides with a U in our tests, it told rightly whether a magnet has a net moment or is an antiferromagnet in 158 of 184, missed measured ordered moments by 0.3 μB on average, and gave an order to 10 of 11 that really have none. Its competing phases and elements may have used any of our builds. Put on one zero, their energies agreed within 0.13 meV per atom in nine of ten, but about one magnetic run in fifty ended in another state."}, "notes": ["The moments are spins alone, and a site's is that within a sphere whose radius is about 0.4 of its atom's shortest bond.", "A label such as O1 counts that element's sites, in the structure's order.", "The polarisation is averaged over about 0.1 eV.", "Moments that are too large can reverse the polarisation's sign, as they do in iron."], "caution": "Some of these results are doubtful; see the notes after them.", "structure": {"cell": {"a": 5.668, "c": 6.929}, "sites": [["Ba", "1a", 0, 0, 0], ["Ba", "2d", "1/3", "2/3", 0.3281], ["Fe", "2d", "1/3", "2/3", 0.8315], ["Sc", "1b", 0, 0, 0.5], ["O", "3e", 0.5, 0, 0], ["O", "6i", 0.1738, 0.8262, 0.6769]], "relaxed_in": "r²SCAN+U (U = 2.5 eV on Fe)", "starting_structure": "a calculated one from the Alexandria database"}, "values": {"magnetic_order": "ferromagnetic", "kind_of_order_is_decided_in_this_method": true, "net_moment_μB_per_formula_unit": 7.05, "magnetisation_T": 0.43, "site_moments_μB": {"Fe": 3.32, "O1": -0.08}, "spin_polarisation_at_fermi_level_percent": 31, "list_of_orders": [{"order": "parallel spins", "energy_meV_per_magnetic_atom": 0}, {"order": "spins opposed in 1/6 of the Fe–Fe pairs at 4.02 Å and 1/3 at 5.64 Å", "energy_meV_per_magnetic_atom": 38}, {"order": "spins opposed in none of the Fe–Fe pairs at 4.02 Å and all at 5.64 Å", "energy_meV_per_magnetic_atom": 44}, {"order": "spins opposed in 1/3 of the Fe–Fe pairs at 4.02 Å and 2/3 at 5.64 Å", "energy_meV_per_magnetic_atom": 50}, {"order": "spins opposed in all of the Fe–Fe pairs at 4.02 Å and none at 5.64 Å", "energy_meV_per_magnetic_atom": 262}]}, "ground_state": {"method": "r²SCAN+U", "program": "dft", "energy_above_hull_meV_per_atom": 37}, "notes_on_the_results": {"notes": ["By their coarse meshes of k-points, the list's energies can be several meV off.", "The pairs that O bridges at over 140° are Fe–O–Fe at 4.02 Å (180°).", "This is the lowest state found from 14 collinear starts. The list's distances and energies, per Fe, are from rougher runs with fewer k-points, on the structure relaxed from parallel spins. With the two compared states relaxed and with the full k-points, the best other state of short period (spins opposed in 1/3 of the pairs at 4.02 Å and 2/3 at 5.64 Å) lies 46 meV per Fe higher. An order that turns over less often, as with two layers up and two down, or unevenly, as with one spin in four, lies closer to parallel spins, at +28 meV per Fe with the full k-points, but isn't counted as the best other state. The list leaves out further states, from +96 up.", "The electrons with a U may settle in several states, and this is the lowest that a search found in this cell.", "The minority spin has a gap of 1.67 eV, with the Fermi level within 0.05 eV of its lower edge.", "The crystal comes out as a metal with its U, which suits insulators: a U favours moments, and an order of charges or orbitals that would open a gap can be missed."]}}